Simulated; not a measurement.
{"formula": "YZr5Si5O20(PO4)", "space_group": "C222", "property": "spin–orbit splittings at the band edges", "method": {"name": "r²SCAN with spin–orbit coupling", "program": "dft", "known_error": "In our tests on 11 semiconductors with no atom heavier than tellurium, r²SCAN's split-off energies were typically 5% under the measured ones (in Carrier and Wei, arXiv:cond-mat/0403409), while its gaps are usually too narrow, and its spin splittings have had only one test against measurement (Sakano et al., arXiv:1205.3005)."}, "notes": ["The bands, and so the gap, were made self-consistent with spin–orbit coupling, with no atom moved.", "But for a few atoms, the crystal's cell is nearly 6 copies of a smaller one. The smaller cell's bands and phonon branches are folded into this one's zone, so a gap may be direct, or a state or mode lie at Γ, only by that folding.", "The remaining notes are on the crystal's structure and ground state.", "The gap in r²SCAN is typically 20 to 30% too narrow, by our tests."], "structure": {"cell": {"a": 5.97, "b": 9.443, "c": 28.424}, "sites": [["Y", "4k", 0.25, 0.25, 0.5861], ["Zr", "2a", 0, 0, 0], ["Zr", "2c", 0.5, 0, 0.5], ["Zr", "4i", 0, 0, 0.3281], ["Zr", "4j", 0, 0.5, 0.1643], ["Zr", "4k", 0.25, 0.25, 0.2461], ["Zr", "4k", 0.25, 0.25, 0.9179], ["Si", "2b", 0, 0.5, 0], ["Si", "2d", 0, 0, 0.5], ["Si", "4i", 0, 0, 0.164], ["Si", "4j", 0, 0.5, 0.3279], ["Si", "4k", 0.25, 0.25, 0.0821], ["Si", "4k", 0.25, 0.25, 0.7533], ["P", "4k", 0.25, 0.25, 0.4145], ["O", "8l", 0.0703, 0.1577, 0.7231], ["O", "8l", 0.0707, 0.1583, 0.0518], ["O", "8l", 0.0707, 0.3417, 0.1124], ["O", "8l", 0.0715, 0.3415, 0.7838], ["O", "8l", 0.0909, 0.3405, 0.4448], ["O", "8l", 0.0921, 0.1597, 0.3841], ["O", "8l", 0.1783, 0.4061, 0.2976], ["O", "8l", 0.1792, 0.0916, 0.1943], ["O", "8l", 0.1795, 0.0917, 0.8662], ["O", "8l", 0.1793, 0.4083, 0.9697], ["O", "8l", 0.186, 0.0892, 0.5298], ["O", "8l", 0.1864, 0.4131, 0.6425]], "relaxed_in": "r²SCAN", "starting_structure": "a calculated one from the Materials Project"}, "values": {"r²SCAN_gap_without_the_coupling_eV": 4.59, "r²SCAN_gap_with_the_coupling_eV": 4.59, "valence_top_at": "Γ", "conduction_bottom_at": "Γ", "valence_spin_splitting_meV": 0, "valence_spin_splitting_coefficient_α_eV_Å": "under 0.05", "conduction_spin_splitting_meV": 0, "conduction_spin_splitting_coefficient_α_eV_Å": "under 0.05"}, "ground_state": {"method": "r²SCAN", "program": "dft", "energy_above_hull_meV_per_atom": 18, "magnetic_order": "none"}, "notes_on_the_results": {"notes": ["Without the coupling, neither edge is a threefold level that lies clear of the other bands, so no split-off energy is given.", "Spins at the valence edge: the band's two branches lie within 1 meV of each other. Near Γ they have no splitting that is linear in k, or one with a coefficient under 0.05 eV Å.", "Spins at the conduction edge: the band's two branches lie within 1 meV of each other. Near Γ they have no splitting that is linear in k, or one with a coefficient under 0.05 eV Å. The fit gives about 0.013, which is too small to be resolved here."]}, "run_times": {"this_property": ["r²SCAN+SOC single point with band energies (72 atoms, 16 k-points, with a search for the band edges over many further k-points): 4.3 min on 16 vCPUs (AMD EPYC)."]}}